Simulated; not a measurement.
{"formula": "V2Mo2O11", "space_group": "R-3m", "property": "band gap", "method": {"name": "HSE06, without phonons or spin–orbit coupling, but for the values that name the coupling", "program": "dft", "known_error": "In our tests on 150 semiconductors to which it gave 1 to 4 eV, HSE06 missed the measured gap by 0.3 eV on average, and was up to about 1 eV too narrow in ionic ones."}, "notes": ["Coordinates of k are in the reciprocal axes of the conventional cell."], "structure": {"cell": {"a": 5.393, "c": 24.456}, "sites": [["V", "6c", 0, 0, 0.1304], ["Mo", "6c", 0, 0, 0.387], ["O", "6c", 0, 0, 0.317], ["O", "9d", 0.5, 0, 0.5], ["O", "18h", 0.1559, 0.8441, 0.0795]], "relaxed_in": "r²SCAN+rVV10", "starting_structure": "a calculated one from the Open Quantum Materials Database"}, "values": {"band_gap_eV": 1.76, "gap_type": "direct", "valence_top_at": "Γ", "conduction_bottom_at": "Γ", "least_direct_gap_eV": 1.76, "band_gap_with_spin_orbit_eV": 1.74}, "ground_state": {"method": "r²SCAN+rVV10", "program": "dft", "energy_above_hull_meV_per_atom": 114, "band_gap_eV": 0.95, "magnetic_order": "none"}, "notes_on_the_results": {"notes": ["The valence bands are as high at the zone-boundary point k = (0, 0, 1.5), to within 0.01 eV.", "The gap with spin–orbit coupling is HSE06's, less the 0.02 eV that the coupling takes from the gap in r²SCAN on this structure."]}, "run_times": {"this_property": ["HSE06 single point with band energies (15 atoms, 108 k-points, bands at 4 k-points): 33 s on 16 vCPUs (Intel Xeon).", "r²SCAN single point, 2 runs (15 atoms): 6 s (49 k-points) and 24 s (196 k-points) on 4 vCPUs.", "r²SCAN single point with band energies (15 atoms, 108 k-points, bands at 90 k-points): 7 s on 16 vCPUs (AMD EPYC).", "r²SCAN single point with band energies (15 atoms, 108 k-points, bands at 26 k-points): 6 s on 4 vCPUs (AMD EPYC 9R45).", "r²SCAN+SOC single point with band energies (15 atoms, 108 k-points, with a search for the band edges over many further k-points): 25 s on 16 vCPUs (Intel Xeon).", "Together these used 20 vCPU-minutes.", "Of these, the runs added for a study of the band edges with spin–orbit coupling (methods run: r²SCAN, r²SCAN+SOC) used 11 vCPU-minutes.", "A calculation may also rest on runs that weren't added for it."]}}